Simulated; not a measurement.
{"formula": "Sn(PF6)F", "space_group": "P1", "property": "spin–orbit splittings at the band edges", "method": {"name": "r²SCAN with spin–orbit coupling", "program": "dft", "known_error": "In our tests on 11 semiconductors with no atom heavier than tellurium, r²SCAN's split-off energies were typically 5% under the measured ones (in Carrier and Wei, arXiv:cond-mat/0403409), while its gaps are usually too narrow, and its spin splittings have had only one test against measurement (Sakano et al., arXiv:1205.3005)."}, "notes": ["The bands, and so the gap, were made self-consistent with spin–orbit coupling, with no atom moved.", "Coordinates of k are in the reciprocal axes of the conventional cell.", "The remaining notes are on the crystal's structure and ground state.", "The gap of a halide in r²SCAN+rVV10 is typically 25 to 35% too narrow, by our tests."], "values": {"r²SCAN_gap_without_the_coupling_eV": 5.45, "r²SCAN_gap_with_the_coupling_eV": 5.4, "valence_top_at": "Γ", "conduction_bottom_at": "zone-boundary point k = (0, 0.5, −0.5)", "valence_spin_splitting_meV": 0, "valence_spin_splitting_coefficient_α_eV_Å": "under 0.05", "conduction_spin_splitting_meV": 0, "conduction_spin_splitting_coefficient_α_eV_Å": 0.07}, "structure": {"cell": {"a": 4.697, "b": 6.998, "c": 7.218, "alpha": 105.32, "beta": 103.42, "gamma": 90.5}, "sites": [["Sn", "1a", 0, 0, 0], ["Sn", "1a", 0.3491, 0.6933, 0.597], ["P", "1a", 0.5954, 0.5394, 0.0864], ["P", "1a", 0.887, 0.158, 0.5167], ["F", "1a", 0.0279, 0.9495, 0.4279], ["F", "1a", 0.0847, 0.1621, 0.7375], ["F", "1a", 0.1533, 0.2774, 0.4795], ["F", "1a", 0.3365, 0.4197, 0.1269], ["F", "1a", 0.3923, 0.5331, 0.8649], ["F", "1a", 0.4656, 0.7466, 0.1751], ["F", "1a", 0.5396, 0.9243, 0.868], ["F", "1a", 0.627, 0.0338, 0.5547], ["F", "1a", 0.6955, 0.1438, 0.2962], ["F", "1a", 0.7233, 0.3342, 0.9894], ["F", "1a", 0.7583, 0.3624, 0.6064], ["F", "1a", 0.8007, 0.5497, 0.301], ["F", "1a", 0.8573, 0.6612, 0.0399], ["F", "1a", 0.986, 0.7701, 0.7274]], "relaxed_in": "r²SCAN+rVV10", "starting_structure": "a guess, made by putting other elements into another crystal's structure, and relaxing or resizing it with learned potentials"}, "ground_state": {"method": "r²SCAN+rVV10", "program": "dft", "energy_above_hull_meV_per_atom": 0, "magnetic_order": "none"}, "notes_on_the_results": {"notes": ["Without the coupling, neither edge is a threefold level that lies clear of the other bands, so no split-off energy is given.", "Spins at the valence edge: the band's two branches lie within 1 meV of each other. Near Γ they have no splitting that is linear in k, or one with a coefficient under 0.05 eV Å. The fit gives about 0.008, which is too small to be resolved here.", "Spins at the conduction edge: the band's two branches lie within 1 meV of each other. Near the zone-boundary point k = (0, 0.5, −0.5) they part by 2αk, with a linear coefficient α of 0.07 eV Å across [2 0 −3] and under 0.05 along it. The spins mix Rashba's pattern with Dresselhaus's. Their component along any one axis makes up at most 52% of their squared length, with each direction of k weighted by its splitting squared. Rashba's pattern makes up 68% of the spins' squared length, with the same weights."]}, "run_times": {"this_property": ["r²SCAN single point (18 atoms, 45 k-points): 16 s on 4 vCPUs (AMD EPYC).", "r²SCAN single point (18 atoms, 200 k-points): 14 s on 16 vCPUs (AMD EPYC).", "r²SCAN single point with band energies, 3 runs (18 atoms, 45 k-points): from 6 s (bands at 30 k-points) to 20 s (bands at 170 k-points) on 16 vCPUs, summing to 37 s.", "r²SCAN+SOC single point with band energies (18 atoms, 45 k-points, with a search for the band edges over many further k-points): 76 s on 16 vCPUs (AMD EPYC).", "Together these used 35 vCPU-minutes."]}}